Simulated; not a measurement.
{"formula": "Ti3Ir2CuGaAl2", "space_group": "Amm2", "property": "relaxed structure and formation energy", "method": {"name": "r²SCAN", "program": "dft", "known_error": "On alloys and other crystals with few anions or none in our tests, it missed measured formation enthalpies by 0.05 eV per atom and volumes by 1.5% on average. Its competing phases and elements may have used any of our builds. Put on one zero, their energies agreed within 0.13 meV per atom in nine of ten, but about one magnetic run in fifty ended in another state."}, "notes": ["A learned potential took the relaxation's first steps, and DFT finished it. No distortion of lower symmetry was looked for, except any that an order of spins or orbitals brings, so the crystal may be unstable against one.", "The values with spin–orbit coupling rest on a further run, with no atom moved and the spins started along c. All the others leave it out.", "The hull is built from a list of measured and predicted phases of these elements, in the same method. Most of those were relaxed by a learned potential and then loosely by DFT, which in a few left the potential's cell as it was.", "In our tests the cohesive energies of 22 transition metals missed by 0.4 eV per atom on average, and a compound carries its elements' errors in proportion.", "The states at the Fermi level are averaged over about 0.1 eV.", "A label such as Ti1 counts that element's sites, in the structure's order.", "Our list of phases has no other structure of this formula, so none was compared."], "caution": "Some of these results are doubtful; see the notes after them.", "structure": {"cell": {"a": 2.983, "b": 12.417, "c": 7.189}, "sites": [["Ti", "2a", 0, 0, 0], ["Ti", "4d", 0, 0.1914, 0.4177], ["Ir", "4e", 0.5, 0.1702, 0.1109], ["Cu", "2a", 0, 0, 0.6105], ["Ga", "2b", 0.5, 0, 0.3347], ["Al", "4e", 0.5, 0.1361, 0.7518]], "relaxed_in": "r²SCAN", "before_relaxation": {"source": "a calculated one from the Open Quantum Materials Database", "space_group": "Amm2", "cell": {"a": 2.987, "b": 12.486, "c": 7.226}, "sites": [["Ti", "2a", 0, 0, 0], ["Ti", "4d", 0, 0.1912, 0.417], ["Ir", "4e", 0.5, 0.1696, 0.1091], ["Cu", "2a", 0, 0, 0.6114], ["Ga", "2b", 0.5, 0, 0.3337], ["Al", "4e", 0.5, 0.1371, 0.751]]}}, "values": {"formation_energy_eV_per_atom": -0.748, "energy_above_hull_meV_per_atom": 28, "cohesive_energy_eV_per_atom": 5.44, "band_gap_eV": 0.0, "states_at_fermi_level_per_eV_per_atom": 0.27, "unenhanced_sommerfeld_coefficient_mJ_per_K2_per_mol_of_atoms": 0.65, "density_g_per_cm3": 8.92, "volume_Å3_per_atom": 14.8, "magnetic_order": "ferromagnetic", "kind_of_order_is_decided_in_this_method": false, "net_moment_μB_per_formula_unit": 0.08, "formation_energy_with_spin_orbit_eV_per_atom": -0.745, "band_gap_with_spin_orbit_eV": 0.0, "states_at_fermi_level_with_spin_orbit_per_eV_per_atom": 0.3, "dimensions_of_bonding": 3, "is_polar": true, "nearest_neighbours_Å": {"Cu–Al": 2.47, "Cu–Ga": 2.48, "Ir–Al": 2.61, "Ti–Ir": 2.67}, "neighbours": {"Ti1": "4 Ir at 2.71 Å, 1 Cu at 2.80 Å, 2 Ga at 2.83 Å, 4 Al at 2.88 Å and 2 Ti at 2.98 Å", "Ti2": "4 Ir (2 at 2.67 and 2 at 2.68 Å), 1 Cu at 2.75 Å, 2 Ga at 2.87 Å, 4 Al (2 at 2.87 and 2 at 2.91 Å) and 2 Ti at 2.98 Å", "Ir": "2 Al at 2.61 and 2.62 Å, 1 Ga at 2.66 Å, 6 Ti (2 at 2.67, 2 at 2.68 and 2 at 2.71 Å) and 2 Ir at 2.98 Å", "Cu": "4 Al at 2.47 Å, 2 Ga at 2.48 Å and 3 Ti (2 at 2.75 and 1 at 2.80 Å)", "Ga": "2 Cu at 2.48 Å, 2 Ir at 2.66 Å, 6 Ti (2 at 2.83 and 4 at 2.87 Å) and 2 Ga at 2.98 Å [anticuboctahedron]", "Al": "2 Cu at 2.47 Å, 2 Ir at 2.61 and 2.62 Å, 6 Ti (2 at 2.87, 2 at 2.88 and 2 at 2.91 Å) and 2 Al at 2.98 Å"}, "shortest_distances_of_other_pairs_Å": {"Cu–Cu": 2.98, "Ga–Al": 3.44}, "lowest_mixture_of_other_formulas": [{"formula": "Ti13Ir8Al9", "space_group": "R3m", "share_of_atoms": 0.514, "formation_energy_eV_per_atom": -0.921, "structure_is_by_analogy": true}, {"formula": "TiIrGa", "space_group": "P-62m", "share_of_atoms": 0.197, "formation_energy_eV_per_atom": -0.865, "structure_is_from": "Alexandria"}, {"formula": "Cu10Al3", "space_group": "P6_3/m", "share_of_atoms": 0.115, "formation_energy_eV_per_atom": -0.188, "structure_is_by_analogy": true}, {"formula": "TiCuGa2", "space_group": "P4/mmm", "share_of_atoms": 0.091, "formation_energy_eV_per_atom": -0.4, "structure_is_from": "OQMD"}, {"formula": "Ti8Ir7Al15", "space_group": "Imm2", "share_of_atoms": 0.083, "formation_energy_eV_per_atom": -0.896, "structure_is_by_analogy": true}], "energy_above_that_mixture_meV_per_atom": 28}, "notes_on_the_results": {"notes": ["The formation energy is relative to ω-Ti (lower in r²SCAN than its usual form), fcc Ir, fcc Cu, α-Ga and fcc Al.", "The magnetic order is undecided, since the lowest states are too close to rank with confidence. DFT often gives a metal weak moments that the real one lacks, so this one's may not be real.", "It has no gap, as the valence and conduction bands overlap, by at least 0.28 eV.", "With spin–orbit coupling it has no gap, as the valence and conduction bands, of both spins together, overlap by at least 0.29 eV. Without it there is none, as they overlap by at least 0.28 eV. The two overlaps come from different k-points, so a change in them needn't all be the coupling's."]}, "run_times": {"relaxation_and_ground_state": ["The learned potential PET-MAD, first guess at the structure, which DFT may not use (9 atoms): 13 s on 4 vCPUs (Intel Xeon).", "r²SCAN single point, 6 runs (9 atoms): from 12 s (240 k-points, light settings) to 34 s (384 k-points, spin-polarised, light settings) on 4 vCPUs (AMD EPYC), summing to 2.4 min.", "r²SCAN single point, 8 runs (spin-polarised): from 18 s (18 atoms, 128 k-points, light settings) to 56 s (18 atoms, 336 k-points) on 16 vCPUs (AMD EPYC), summing to 3.7 min.", "r²SCAN relaxation (9 atoms, 252 k-points, spin-polarised, 6 steps): 25 s on 16 vCPUs (AMD EPYC).", "r²SCAN single point with band energies, 4 runs (9 atoms, 672 k-points, spin-polarised): from 26 s (bands at 25 k-points) to 82 s (bands at 869 k-points) on 16 vCPUs (AMD EPYC), summing to 3.0 min.", "r²SCAN single point with density of states (9 atoms, 150 k-points, 1,200-point k-mesh for the density of states, spin-polarised): 20 s on 16 vCPUs (AMD EPYC).", "r²SCAN+SOC single point with density of states (9 atoms, 150 k-points, 1,200-point k-mesh for the density of states): 49 s on 16 vCPUs (AMD EPYC).", "r²SCAN+SOC single point with band energies (9 atoms, 150 k-points, bands at 20 k-points): 30 s on 16 vCPUs (AMD EPYC).", "Together these used 2.5 vCPU-hours."]}}